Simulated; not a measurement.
{"formula": "In3Te4", "space_group": "C2/m", "property": "plasma frequency and Fermi velocity", "method": {"name": "r²SCAN+rVV10", "program": "The DFT code and BoltzTraP2 26.3.1", "known_error": "In our tests on 28 metals, its plasma frequencies missed the measured ones by 13% in the median and were mostly too high, most of all in the magnets Fe and FeSn, at 1.7 and 2.6 times the measured."}, "notes": ["BoltzTraP2 interpolated the bands from 282 irreducible k-points. The sums over the Fermi surface are at 300 K, without spin–orbit coupling. The plasma frequency is Drude's, unscreened. All electrons are taken to have one mean free path λ, which isn't calculated. Correlations that make electrons heavier are left out."], "caution": "The crystal's structure or ground state is in some doubt; see the notes after the results.", "values": {"plasma_frequency_eV": 2.61, "rms_fermi_velocity_1e5_m_per_s": 6.17, "resistivity_times_mean_free_path_1e-16_ohm_m2": 47.0, "lowest_plasma_frequency_eV": 1.53, "highest_plasma_frequency_eV": 3.23, "resistivity_times_mean_free_path_along_best_axis_1e-16_ohm_m2": 30.9, "resistivity_times_mean_free_path_along_worst_axis_1e-16_ohm_m2": 121}, "structure": {"cell": {"a": 15.374, "b": 4.242, "c": 7.369, "beta": 113.42}, "sites": [["In", "2a", 0, 0, 0], ["In", "4i", 0.2661, 0, 0.2929], ["Te", "4i", 0.1181, 0, 0.4556], ["Te", "4i", 0.3635, 0, 0.0139]], "relaxed_in": "r²SCAN+rVV10", "starting_structure": "a calculated one from the Alexandria database"}, "ground_state": {"method": "r²SCAN+rVV10", "program": "dft", "energy_above_hull_meV_per_atom": 63, "magnetic_order": "none"}, "notes_on_the_results": {"notes": ["The plasma frequency is 3.23 eV along b, 2.77 at 6° from a and 1.53 at 6° from the normal to the ab plane, with a root mean square of 2.61. On their own k-mesh, these sums have 0.22 states per eV and atom at the Fermi level.", "The resistivity times λ is 30.9 × 10⁻¹⁶ Ω m² along b, 43.2 at 5° from a and 121 at 5° from the normal to the ab plane, with a harmonic mean of 47.0.", "The remaining notes are on the crystal's structure and ground state.", "Another structure of this formula, one from the Materials Project in space group R-3m, lies 39 meV per atom below the crystal."]}, "run_times": {"this_property": ["r²SCAN+rVV10 single point with band energies, 3 runs (7 atoms, 192 k-points): from 10 s (bands at 112 k-points) to 13 s (bands at 320 k-points) on 16 vCPUs (AMD EPYC), summing to 34 s.", "BoltzTraP2, band interpolation and Boltzmann transport, 2 runs (7 atoms, 2 bands): 3 s (112 irreducible k-points) and 3 s (282 irreducible k-points) on 4 vCPUs (Intel Xeon).", "Together these used 9.5 vCPU-minutes."]}}